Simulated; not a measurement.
{"fragment": "CHCHN", "formula": "C2H2N", "face": "NiAl(110)", "about": "Part of a network of reactions for the thermal atomic layer deposition of NiAl on itself. The slab was cut from the crystal at rev-vdW-DF2's lattice (a = 2.881 Å), and is 6.2 Å thick, with its lowest 50% of atoms held and Al and Ni outermost. In rev-vdW-DF2 it had the lowest surface energy of 8 endings of 5 low-index faces that aren't polar, each in its smallest cell, at chemical potentials midway between those of the film's equilibria with its two neighbouring solids. In rev-vdW-DF2's tests of this slab with Cl, CO and an adatom, a finer k-mesh than the energies' moved an energy of adsorption by up to 0.02 eV (1.2%), a wider cell (where the site was the same) by 0.01 eV (1.1%), and more held layers by 0.04 eV (2.9%), where the percentages are of those energies' mean size.", "method": "Plane-wave PAW DFT. rev-vdW-DF2 made the structures and vibrations, from starts that learned potentials proposed, and r²SCAN+rVV10, optB88-vdW and RPBE are single points on those structures. optB88-vdW is close kin to rev-vdW-DF2, so their agreement shows little, and RPBE has no dispersion, so it binds large fragments too weakly. A star marks what is adsorbed. Each fragment is alone in its cell on a clean face, where a film that grows is crowded and rough. Energies are electronic, with no zero-point energy unless they say so. The slab is Al32Ni32, with its lowest 32 atoms held, in a cell of 0.94 nm² by 22.5 Å, with a dipole correction. Its k-mesh is 2×2 shifted for structures and 3×3 for energies, which are extrapolated from a Gaussian smearing of 0.2 eV. Each energy had a search for lower electronic states. rev-vdW-DF2's also tested for a magnet, and the other methods have spin only where it found one. Free molecules and solids were relaxed in rev-vdW-DF2 too, in cells and meshes of their own, and each method has one cutoff for them and the slab. Atoms count as bonded within 1.22 times the sum of their covalent radii plus 0.1 Å, and hollows of different stacking aren't told apart. Wavenumbers are with the slab held still, so by the reduced mass the stretch of a bond to one of its atoms is too low, by up to about half where that atom is much the lighter.", "search": "The learned potential PET-MAD relaxed 112 starts, which were made by docking it at random sites. It then tried 64 changes to the lowest. Another learned potential relaxed 144 more starts. DFT relaxed 4 of the proposed structures.", "known_errors": ["Against 9 binding energies of H, O and small molecules on Ru, Rh and Ir, derived from measurements, the mean absolute error was 0.33 eV (29% of the mean size) in rev-vdW-DF2, 0.49 (43%) in r²SCAN+rVV10, 0.33 (29%) in optB88-vdW and 0.29 (25%) in RPBE. In rev-vdW-DF2, all of them were too strong. RPBE's error is mostly that of NH₃ and two alkanes, which it binds too weakly or not at all. In rev-vdW-DF2, 7 differences between them of over 0.2 eV (0.61 on average) were 25% off, and 100% had the right sign. So rev-vdW-DF2 missed our pass mark (0.2 eV and 25%, with differences under 50% off and 85% right in sign). Trends between faces are barely tested. No measured case had a halogen, a precursor or a large ligand, or was on Mo or a compound.", "A random 75 early fragments were searched again, about three times as hard and from another seed. In rev-vdW-DF2 that found a state over 0.1 eV lower (3% of a mean formation energy) in 6 of them, by at most 0.8 eV. The larger ones among them had had about 50 to 65 starts on PET-MAD, where later ones have 112."], "first_starts_that_became_something_else_on_PET-MAD": {"CHCN* + H*": 2, "cyclo[CHCHN]*": 1}, "formation_energy_eV": {"reaction": "2 CH4(g) + NH3(g) → CHCHN* + 4.5 H2(g)", "rev-vdW-DF2": 2.8, "r²SCAN+rVV10": 3.04, "optB88-vdW": 2.74, "RPBE": 3.95, "range": "1.21 eV, 39% of their mean size (0.30 eV without RPBE)", "signs": "agree"}, "in_rev-vdW-DF2": {"bonded": "C to 1 Al and 2 Ni; C to 1 Ni; N to 2 Al and 1 Ni", "bonds_to_the_slab_Å": {"C1–Ni(s)": [1.99, 2.21], "C1–Al(s)": [2.28], "C3–Ni(s)": [2.04], "N5–Al(s)": [1.91, 1.92], "N5–Ni(s)": [2.07]}, "own_bonds_Å": {"C1–H2": 1.11, "C1–C3": 1.43, "C3–H4": 1.1, "C3–N5": 1.38}, "bader_charge_e": -1.86, "bader_charges_e": {"C1": -0.59, "H2": 0.02, "C3": 0.34, "H4": 0.06, "N5": -1.69}, "work_function_eV": {"clean": 4.89, "with_it": 4.5}, "d_band_centre_of_the_bonded_atoms_when_clean_eV": -1.53, "largest_move_of_a_slab_atom_Å": 0.31, "wavenumbers_cm-1": "231 254 340 386 406 468 699 769 890 1040 1169 1214 1323 2890 3002", "poses_and_their_eV_above_it_on_the_structures_mesh": [["C to 1 Al and 2 Ni; C to 1 Ni; N to 2 Al and 1 Ni", 0.0], ["C to 1 Al and 1 Ni; C to 1 Ni; N to 1 Al and 2 Ni", 0.07], ["C to 1 Al and 1 Ni; C to 1 Ni; N to 1 Al and 2 Ni", 0.22], ["C to 1 Al and 1 Ni; C to 1 Al; N to 2 Al and 1 Ni", 0.41]], "structure_Å": "C1 0.00 0.00 1.44; H2 0.78 -0.28 2.18; C3 -1.28 -0.50 1.84; H4 -1.39 -1.16 2.71; N5 -2.39 -0.15 1.11; Al(s) 1.35 -1.10 -0.03; Ni(s) -1.07 -1.23 -0.05; Ni(s) 0.36 1.27 -0.05; Al(s) -3.77 -1.04 0.11; Al(s) -2.17 1.37 -0.01"}, "run_times": ["a search for a fragment's poses with the learned potential PET-MAD (69 atoms): 331 s on 16 vCPUs (AMD EPYC).", "relaxations with a learned potential, and not DFT (69 atoms): 19 s on one shared H100.", "rev-vdW-DF2 relaxation of a slab, 5 runs (64 to 69 atoms): 23 to 84 s each on 16 vCPUs (AMD EPYC).", "rev-vdW-DF2 single point on a slab, with a search for lower electronic states, 4 runs (64 to 69 atoms): 11 to 252 s each on 16 vCPUs (AMD EPYC).", "r²SCAN+rVV10 single point on a slab, with a search for lower electronic states, 2 runs (64 to 69 atoms): 71 to 156 s each on 16 vCPUs (AMD EPYC).", "optB88-vdW single point on a slab, with a search for lower electronic states, 2 runs (64 to 69 atoms): 18 to 40 s each on 16 vCPUs (AMD EPYC).", "RPBE single point on a slab, with a search for lower electronic states, 2 runs (64 to 69 atoms): 17 to 36 s each on 16 vCPUs (AMD EPYC).", "rev-vdW-DF2 force constants of an adsorbate by finite differences in the DFT code (69 atoms): 369 s on 16 vCPUs (AMD EPYC)."]}